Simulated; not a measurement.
{"material": "amorphous Al₅₁Ti₂₉La₂₀ oxide", "family": "amorphous high-κ oxides", "design": {"base": "Al", "second": "Ti", "second_percent": 29, "third": "La", "third_percent": 20, "fourth": null, "fourth_percent": 0, "nitrogen": 0}, "nominal_atomic_percent": {"Al": 19.28, "La": 7.56, "O": 62.19, "Ti": 10.96}, "method": "One cell of this glass, which learned potentials quenched from the melt and DFT then relaxed. One cell's values scatter about the glass's. Springs kept the hot anions from pairing. So fast a quench leaves more disorder than a real glass has, and the composition may really crystallise or unmix. VASP then calculated the cells in r²SCAN+rVV10 at one k-point, without spin. A cell counts as relaxed if no force is over 0.15 eV/Å. A learned potential proposes how the ions follow a strain or a field, and directions in which it slides are pinned. That can leave one cell's modulus a fifth too high. The moduli are Voigt's averages, an upper bound. Neighbours are counted within 1.32 times the cation's usual distance to its three nearest anions, and their means are over the cations. The mean bond length averages each kind of bond's median. The formation energy is from the elements' crystals and molecules, whose runs had their own cutoff and k-meshes, with no correction. The electrons' responses are plain r²SCAN's. The spectrum is of independent electrons on a finer mesh, with the empty bands raised by HSE06's shift. Tauc's line is fitted where α is 30,000 to 200,000 per cm, and no gap is given where it ends well below the cells' lowest transitions. The index is at 633 nm, from ε∞ in a finite field, with that spectrum's dispersion.", "check_against_measurements": {"summary": "Against measurements on dense films and bulk glasses of oxides and oxynitrides, this method's mean error, and its root-mean-square error in a change, were: density 1% low and 5% (45 cases); Young's modulus 18% low and 21% (29 cases); index 1% high and 3% (34 cases); dielectric constant κ 3% low and 37% (76 cases); Tauc gap 13% low and 23% (31 cases, and 1 with no value). Over amorphous materials of all sorts, they were 1% high and 2% for 50 bond lengths, and 1% high and 13% for 53 coordination numbers. No formation energy or thermal conductivity was compared.", "properties": {"density": {"bar": "met", "least_change_taken_as_resolved": "12%"}, "Young's modulus": {"bar": "missed, with an error in a change of 21% (23% among films), against a bar of 11% and 64% for predicting no change", "least_change_taken_as_resolved": "26%"}, "refractive index": {"bar": "missed, with an error in a change of 4.1% among films, against a bar of 3.5% and 19% for predicting no change", "least_change_taken_as_resolved": "7%"}, "dielectric constant κ": {"bar": "missed, with an error in a change of 37% (45% among films), against a bar of 15% and 90% for predicting no change", "least_change_taken_as_resolved": "57%"}, "Tauc gap": {"bar": "missed, with an error in a change of 23%, against a bar of 9% and 39% for predicting no change", "least_change_taken_as_resolved": "26%"}, "mean bond length": {"bar": "missed, with an error in a change of 2.7% among films, against a bar of 2% and 22% for predicting no change", "least_change_taken_as_resolved": "4%"}, "mean coordination number": {"bar": "missed, with an error in a change of 13% (15% among films), against a bar of 10% and 69% for predicting no change", "least_change_taken_as_resolved": "17%"}}}, "atoms_in_the_cell": {"Al": 20, "La": 8, "O": 64, "Ti": 11}, "density_g_per_cm3": 4.243, "youngs_modulus_gpa": 118.576, "mean_coordination": 5.513, "mean_bond_length_angstrom": 2.077, "formation_energy_ev_per_atom": -3.392, "static_dielectric_constant": 16.989, "refractive_index": 1.972, "tauc_gap_ev": 4.428, "bulk_modulus_gpa": 116.456, "shear_modulus_gpa": 44.568, "electronic_dielectric_constant": 3.76, "hse06_gap_between_levels_at_gamma_ev": 4.264, "failures": [], "structure_from_the_learned_potential": {"cubic_cell_side_angstrom": 10.771, "positions_angstrom": {"Al": [[4.899, 5.483, 8.608], [6.288, 5.178, 3.576], [0.785, 0.915, 4.475], [1.344, 0.202, 10.207], [3.452, 8.793, 10.658], [6.012, 0.264, 6.527], [5.163, 3.607, 10.525], [1.506, 4.608, 7.817], [0.355, 1.969, 8.031], [4.204, 6.147, 1.049], [3.732, 0.515, 4.386], [2.373, 10.026, 2.315], [1.37, 5.121, 4.786], [5.91, 7.917, 5.059], [8.39, 8.893, 3.766], [9.913, 3.537, 5.88], [2.116, 2.811, 10.533], [10.491, 9.634, 1.794], [7.371, 5.449, 6.337], [9.417, 5.888, 3.586]], "La": [[3.596, 3.132, 2.783], [0.472, 6.114, 10.552], [7.415, 2.696, 8.304], [4.246, 3.417, 6.421], [6.639, 8.538, 1.165], [8.925, 10.196, 9.364], [10.351, 7.675, 6.58], [7.439, 2.0, 4.048]], "O": [[8.898, 9.058, 2.119], [9.723, 7.635, 9.32], [2.351, 9.974, 0.553], [6.703, 6.293, 4.936], [3.634, 3.387, 0.569], [9.796, 4.101, 0.586], [1.149, 2.46, 1.268], [7.386, 10.501, 0.369], [10.548, 10.709, 0.389], [6.716, 3.638, 0.685], [0.925, 6.27, 8.005], [2.39, 1.73, 4.475], [9.594, 1.193, 7.736], [8.61, 1.877, 10.154], [3.679, 0.297, 2.687], [2.956, 1.267, 9.869], [6.996, 8.163, 9.292], [10.189, 2.014, 4.995], [8.373, 6.525, 7.277], [5.974, 9.144, 6.375], [8.854, 1.832, 1.941], [5.74, 1.747, 10.236], [7.547, 1.146, 6.283], [4.982, 3.652, 8.794], [6.522, 10.623, 8.34], [4.253, 7.348, 5.153], [3.255, 5.369, 7.873], [0.584, 1.843, 9.757], [4.408, 7.88, 1.0], [8.964, 9.452, 7.065], [6.163, 1.532, 2.267], [6.645, 8.621, 3.632], [8.037, 6.615, 0.469], [5.265, 0.938, 5.032], [5.619, 3.731, 4.364], [5.957, 5.114, 7.226], [2.303, 4.9, 3.386], [8.19, 3.884, 6.094], [2.378, 7.726, 9.738], [5.02, 5.517, 10.395], [10.687, 5.967, 2.398], [4.827, 9.719, 10.017], [0.768, 10.589, 2.982], [3.774, 10.107, 7.889], [0.418, 10.475, 5.802], [5.063, 1.535, 7.5], [2.636, 8.445, 3.124], [2.426, 6.114, 1.161], [1.336, 6.919, 4.699], [2.0, 4.249, 6.119], [7.983, 5.037, 2.892], [1.625, 4.196, 9.549], [10.723, 3.605, 7.467], [8.101, 4.87, 9.447], [1.886, 1.482, 7.267], [0.989, 10.131, 8.666], [9.2, 7.451, 4.415], [4.633, 7.337, 8.294], [5.092, 5.517, 2.39], [10.347, 4.923, 4.86], [8.676, 10.473, 4.445], [0.684, 8.17, 1.528], [2.997, 10.021, 5.324], [2.006, 8.316, 6.802]], "Ti": [[2.697, 7.178, 8.075], [7.191, 1.468, 0.816], [2.761, 8.214, 4.97], [9.295, 0.161, 6.133], [1.52, 6.848, 2.586], [4.586, 0.746, 9.166], [2.079, 10.438, 7.189], [8.195, 6.734, 9.163], [5.616, 8.972, 8.336], [8.105, 4.803, 0.658], [10.138, 2.222, 0.686]]}}, "structure_relaxed_by_dft": {"cubic_cell_side_angstrom": 10.78, "positions_angstrom": {"Al": [[4.883, 5.477, 8.605], [6.295, 5.18, 3.583], [0.795, 0.919, 4.488], [1.346, 0.204, 10.228], [3.452, 8.805, 10.67], [6.024, 0.259, 6.537], [5.155, 3.608, 10.524], [1.503, 4.615, 7.819], [0.349, 1.98, 8.053], [4.212, 6.154, 1.047], [3.742, 0.502, 4.401], [2.371, 10.024, 2.321], [1.378, 5.117, 4.774], [5.913, 7.92, 5.071], [8.397, 8.89, 3.767], [9.926, 3.542, 5.876], [2.116, 2.816, 10.543], [10.495, 9.649, 1.805], [7.375, 5.444, 6.35], [9.431, 5.877, 3.577]], "La": [[3.613, 3.108, 2.785], [0.479, 6.128, 10.567], [7.415, 2.689, 8.302], [4.23, 3.399, 6.425], [6.654, 8.536, 1.166], [8.938, 10.197, 9.374], [10.354, 7.67, 6.576], [7.447, 2.001, 4.053]], "O": [[8.902, 9.061, 2.117], [9.734, 7.646, 9.326], [2.351, 9.983, 0.561], [6.691, 6.288, 4.956], [3.629, 3.399, 0.576], [9.809, 4.113, 0.578], [1.143, 2.456, 1.269], [7.38, 10.518, 0.372], [10.556, 10.721, 0.398], [6.705, 3.642, 0.67], [0.928, 6.281, 8.0], [2.409, 1.732, 4.496], [9.601, 1.195, 7.755], [8.618, 1.89, 10.166], [3.675, 0.293, 2.699], [2.958, 1.263, 9.9], [7.013, 8.184, 9.302], [10.204, 2.015, 5.003], [8.375, 6.526, 7.29], [5.988, 9.153, 6.38], [8.849, 1.841, 1.944], [5.751, 1.755, 10.228], [7.563, 1.14, 6.288], [4.912, 3.639, 8.797], [6.524, 10.629, 8.344], [4.252, 7.361, 5.174], [3.247, 5.386, 7.871], [0.582, 1.845, 9.778], [4.421, 7.892, 0.992], [8.987, 9.463, 7.073], [6.159, 1.567, 2.266], [6.651, 8.61, 3.637], [8.048, 6.616, 0.466], [5.276, 0.931, 5.04], [5.617, 3.734, 4.371], [5.983, 5.085, 7.266], [2.329, 4.903, 3.381], [8.202, 3.886, 6.092], [2.389, 7.744, 9.74], [5.019, 5.521, 10.39], [10.706, 5.97, 2.39], [4.811, 9.729, 10.0], [0.769, 10.594, 2.996], [3.79, 10.136, 7.863], [0.434, 10.501, 5.82], [5.09, 1.538, 7.509], [2.655, 8.448, 3.127], [2.436, 6.134, 1.152], [1.336, 6.918, 4.694], [1.996, 4.25, 6.118], [7.989, 5.026, 2.911], [1.624, 4.196, 9.55], [10.73, 3.61, 7.469], [8.107, 4.874, 9.456], [1.889, 1.5, 7.295], [1.003, 10.15, 8.683], [9.205, 7.445, 4.411], [4.639, 7.344, 8.289], [5.12, 5.542, 2.383], [10.365, 4.927, 4.858], [8.693, 10.466, 4.451], [0.692, 8.192, 1.542], [2.994, 10.023, 5.326], [1.99, 8.337, 6.811]], "Ti": [[2.69, 7.193, 8.072], [7.196, 1.481, 0.816], [2.754, 8.218, 4.977], [9.304, 0.166, 6.143], [1.529, 6.858, 2.588], [4.592, 0.75, 9.173], [2.074, 10.46, 7.199], [8.202, 6.75, 9.173], [5.618, 8.977, 8.337], [8.106, 4.799, 0.63], [10.14, 2.235, 0.69]]}}, "run_times": ["melt and quench on the learned potential PET-MAD-S 1.6 (with VASP's single points, to correct its pressure), 6 runs (98 to 103 atoms): 4,591 to 7,649 s each on 4 vCPUs (AMD EPYC).", "r²SCAN+rVV10 relaxation in VASP, 6 runs (98 to 103 atoms): 318 to 1,140 s each on 16 vCPUs (AMD EPYC, Intel Xeon).", "r²SCAN response to a field in VASP, 4 runs (98 to 103 atoms): 959 to 2,683 s each on 16 vCPUs (AMD EPYC, Intel Xeon).", "r²SCAN+rVV10 force constants in VASP, 4 runs (98 to 103 atoms): 591 to 858 s each on 16 vCPUs (AMD EPYC, Intel Xeon).", "r²SCAN+rVV10 elastic constants in VASP, with no result: 1,912 s on 16 vCPUs (AMD EPYC).", "HSE06 levels in VASP, 4 runs (98 to 103 atoms): 217 to 337 s each on 16 vCPUs (AMD EPYC, Intel Xeon).", "r²SCAN optical spectrum in VASP, 4 runs (98 to 103 atoms): 845 to 1,872 s each on 16 vCPUs (AMD EPYC).", "r²SCAN+rVV10 elastic constants in VASP, 5 runs (98 to 103 atoms): 849 to 2,222 s each on 16 vCPUs (AMD EPYC, Intel Xeon)."]}